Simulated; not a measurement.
{"formula": "Pb3GeBr8", "space_group": "R-3m", "property": "orbital make-up of the electronic states", "method": {"name": "r²SCAN+rVV10, with Löwdin's projections of the states", "program": "our DFT code", "known_error": "In our tests on 61 crystals, our DFT code and VASP agreed within 0.05 eV on a centre and 1 point on a share nine times in ten, but another choice of orbitals often changes a share by 10 to 60% of itself, and typically moves a centre by 0.1 eV, or by 0.3 for an early metal's d and 0.7 for a metal's p."}, "notes": ["Our DFT code projects the states on free atoms' orbitals, made orthogonal by Löwdin's method, and our own script averages over energy, so counts and shares are approximate.", "A shell's centre is the mean energy of the middle 80% of its filled states, over all its element's atoms, and its marks are the means around their 10% and 90% points. Its count includes its share of the bonds, so a formally empty shell has one too.", "Energies are from the valence-band top, and states are counted down to −17 eV. A shell may have gaps between its marks, so its centre is a mean and needn't be a level. Weight in a distant band can pull a mark far out, and the centre too.", "The shares of the highest filled and the lowest empty state are means over any states that are degenerate with them. Those within 0.3 eV can differ, since a flatter band nearby can outweigh that state.", "The rest of the states lies in shells that aren't named, such as most elements' outer s, or in no orbital, as between the atoms.", "These states are calculated without spin–orbit coupling, which would split Br 4p and Pb 6p.", "The remaining notes are on the crystal's structure and ground state.", "Without spin–orbit coupling, the gap in r²SCAN+rVV10 of a halide of Tl or Pb is typically about 10% too narrow."], "structure": {"cell": {"a": 4.279, "c": 76.1}, "sites": [["Pb", "3a", 0, 0, 0], ["Pb", "6c", 0, 0, 0.0853], ["Ge", "3b", 0, 0, 0.5], ["Br", "6c", 0, 0, 0.1859], ["Br", "6c", 0, 0, 0.271], ["Br", "6c", 0, 0, 0.3563], ["Br", "6c", 0, 0, 0.4415]], "relaxed_in": "r²SCAN+rVV10", "starting_structure": "a calculated one, made by putting other elements into a structure from the Materials Project or the Crystallography Open Database and relaxing it with the learned potential PET-OMat"}, "values": {"filled_shells": {"Pb 6s": {"electrons_per_atom": 2.0, "centre_eV": -6.58, "lower_mark_eV": -7.8, "upper_mark_eV": -0.6}, "Pb 6p": {"electrons_per_atom": 1.4, "centre_eV": null, "lower_mark_eV": null, "upper_mark_eV": -2.0}, "Ge 4s": {"electrons_per_atom": 2.0, "centre_eV": -6.13, "lower_mark_eV": -8.1, "upper_mark_eV": -0.3}, "Ge 4p": {"electrons_per_atom": 1.6, "centre_eV": null, "lower_mark_eV": null, "upper_mark_eV": -2.0}, "Br 4p": {"electrons_per_atom": 5.3, "centre_eV": -1.94, "lower_mark_eV": -3.6, "upper_mark_eV": -0.6}}, "shares_within_0.3_eV_of_the_valence_band_top_percent": {"Br 4p": 78, "Ge 4s": 15, "Pb 6s": 5, "the rest": 1}, "shares_within_0.3_eV_of_the_conduction_band_bottom_percent": {"Ge 4p": 83, "Br 4p": 5, "Pb 6p": 1, "the rest": 11}, "shares_of_the_highest_filled_state_percent": {"Br 4p": 77, "Ge 4s": 22, "Pb 6p": 1, "the rest": 1}, "shares_of_the_lowest_empty_state_percent": {"Ge 4p": 85, "Br 4p": 2, "Pb 6p": 1, "the rest": 12}}, "ground_state": {"method": "r²SCAN+rVV10", "program": "our DFT code", "energy_above_hull_meV_per_atom": 49, "magnetic_order": "none"}, "notes_on_the_results": {"notes": ["Part of Pb 6p lies far down, among the s bands, which pull its lower mark down to −14.2 eV, and can pull its centre too, which comes out at −3.99 eV, so neither is given as a value.", "Part of Ge 4p lies far down, among the s bands, which pull its lower mark down to −12.6 eV, and can pull its centre too, which comes out at −3.72 eV, so neither is given as a value."]}, "run_times": {"this_property": ["Our DFT code, r²SCAN+rVV10 single point with density of states (12 atoms, 7×7×7 k-mesh, 15×15×15 k-mesh for the density of states): 81 s on 16 vCPUs (Intel Xeon)."]}}